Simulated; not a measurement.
{"series": "Hf through openings in monolayer InSe", "what_changes": "the opening", "about": "These values are gathered from the members' own records, and the series may have further members that aren't given here. A pair of members is compared in the methods that have both. The methods disagree on it if two put it in opposite orders, each by more than any stated margin, and it's otherwise too close to tell if one is within that margin. Signs are counted likewise. A percentage is null where the mean size is within the margin. Agreement between methods doesn't show that they're right.", "quantities": [{"quantity": "the barrier for one neutral atom to pass through, from where it lands on the upper face (0 where it falls into the opening; a low one can hide a deep trap, as it leaves out the energy to get away), in eV", "methods_and_checks": ["Plane-wave PAW DFT in our DFT code, on a neutral, free-standing sheet. r²SCAN+rVV10 (in TaS₂ and NbS₂, rev-vdW-DF2) relaxed the minima and paths, which the learned potential PET-MAD-S 1.6 proposed, and the other functionals are single points at its structures. The barriers are unchecked, as we found no measured one for a metal's passage through a known opening. Against related measurements, mostly on supported sheets or bulk crystals, r²SCAN+rVV10 missed two of our marks. Taking a top under the free atom's energy plus 0.3 eV as passable, it gave 4 of 5 reported outcomes (3 of them inferred with DFT's help), but not the only one that was blocked, Au at bilayer silica. For K on graphene it gave a binding 46% (0.46 eV) stronger, and a height just over 7% lower, than those on graphite, against marks of 25% and 7%. It met our marks on 6 bond lengths in graphene's holes (1.2% off on average; 4 are EXAFS fits of N-doped carbon powders) and on adatoms' sites and magnetism (5 of 6 right, but not Co's site). The search can miss a lower path or minimum. A second one, with other random starts and twice the effort, moved 5 of 58 random cases' barriers by over 0.1 eV: one down by 0.4 eV (53%), and four up by 8 to 14%. Another learned potential led DFT to a barrier over 0.1 eV lower in 2 of 27 (by 4 to 5%), and to such a deeper minimum in 1 of 28 (by 7% of its binding). Cells about twice as large moved 10 barriers by 0.05 eV on average (1.5% of their mean, but 45% of the smallest), and their binding energies by up to 7%, though the cases that depend most on the k-mesh weren't among them. In 4 cases VASP, on the same structures, differed by up to 0.02 eV in the barrier (at most 8%) and up to 0.13 eV in the binding energy (29% of that one)."], "members": [{"member": "no defect", "note": "At the landing from above the guest has pulled one of the sheet's atoms from its place, so the opening has changed.", "r²SCAN+rVV10": 1.27, "HSE06+rVV10": 1.08, "rev-vdW-DF2": 1.21, "RPBE": 1.34}, {"member": "one Se vacancy in the upper face", "note": "A trap lies on the path, out of which the atom has to climb about 1.0 eV in r²SCAN+rVV10, more than the barrier from above. The highest hop stays outside the sheet, on one face, so the crossing itself is easier than the barrier. The finer k-mesh moved r²SCAN+rVV10's barrier from 0.31 to 0.38 eV, so it probably depends on the cell's size too. At the landing from below the guest has pulled one of the sheet's atoms from its place, so the opening has changed.", "r²SCAN+rVV10": 0.38, "HSE06+rVV10": 0.48, "rev-vdW-DF2": 0.29, "RPBE": 0.28}], "agreement": {"margin": 0.1, "all methods": {"on_each_member's_sign": {"agree": 2, "disagree": 0}, "on_each_pair's_order": {"agree": 1, "disagree": 0}}, "HSE06+rVV10 against r²SCAN+rVV10": {"on_each_member's_sign": {"agree": 2, "disagree": 0}, "on_each_pair's_order": {"agree": 1, "disagree": 0}, "mean_difference": -0.045, "mean_absolute_difference_as_percent_of_the_mean_size": 17.6, "mean_absolute_difference_in_changes_between_members_as_percent_of_their_mean_size": 32.6}, "rev-vdW-DF2 against r²SCAN+rVV10": {"on_each_member's_sign": {"agree": 2, "disagree": 0}, "on_each_pair's_order": {"agree": 1, "disagree": 0}, "mean_difference": -0.075, "mean_absolute_difference_as_percent_of_the_mean_size": 9.1, "mean_absolute_difference_in_changes_between_members_as_percent_of_their_mean_size": 3.4}, "RPBE against r²SCAN+rVV10": {"on_each_member's_sign": {"agree": 2, "disagree": 0}, "on_each_pair's_order": {"agree": 1, "disagree": 0}, "mean_difference": -0.015, "mean_absolute_difference_as_percent_of_the_mean_size": 10.3, "mean_absolute_difference_in_changes_between_members_as_percent_of_their_mean_size": 19.1}}}, {"quantity": "the atom's binding energy in the deepest minimum that was found at the opening with the sheet's atoms in their places, from the free atom (positive where it binds), in eV", "methods_and_checks": ["Plane-wave PAW DFT in our DFT code, on a neutral, free-standing sheet. r²SCAN+rVV10 (in TaS₂ and NbS₂, rev-vdW-DF2) relaxed the minima and paths, which the learned potential PET-MAD-S 1.6 proposed, and the other functionals are single points at its structures. The barriers are unchecked, as we found no measured one for a metal's passage through a known opening. Against related measurements, mostly on supported sheets or bulk crystals, r²SCAN+rVV10 missed two of our marks. Taking a top under the free atom's energy plus 0.3 eV as passable, it gave 4 of 5 reported outcomes (3 of them inferred with DFT's help), but not the only one that was blocked, Au at bilayer silica. For K on graphene it gave a binding 46% (0.46 eV) stronger, and a height just over 7% lower, than those on graphite, against marks of 25% and 7%. It met our marks on 6 bond lengths in graphene's holes (1.2% off on average; 4 are EXAFS fits of N-doped carbon powders) and on adatoms' sites and magnetism (5 of 6 right, but not Co's site). The search can miss a lower path or minimum. A second one, with other random starts and twice the effort, moved 5 of 58 random cases' barriers by over 0.1 eV: one down by 0.4 eV (53%), and four up by 8 to 14%. Another learned potential led DFT to a barrier over 0.1 eV lower in 2 of 27 (by 4 to 5%), and to such a deeper minimum in 1 of 28 (by 7% of its binding). Cells about twice as large moved 10 barriers by 0.05 eV on average (1.5% of their mean, but 45% of the smallest), and their binding energies by up to 7%, though the cases that depend most on the k-mesh weren't among them. In 4 cases VASP, on the same structures, differed by up to 0.02 eV in the barrier (at most 8%) and up to 0.13 eV in the binding energy (29% of that one)."], "members": [{"member": "no defect", "note": "In r²SCAN+rVV10 a minimum with an atom of the sheet out of its place lies 0.05 eV deeper. At the landing from above the guest has pulled one of the sheet's atoms from its place, so the opening has changed.", "r²SCAN+rVV10": 4.65, "HSE06+rVV10": 4.53, "rev-vdW-DF2": 4.75, "RPBE": 4.24}, {"member": "one Se vacancy in the upper face", "note": "In r²SCAN+rVV10 a minimum with an atom of the sheet out of its place lies 0.46 eV deeper. The finer k-mesh moved r²SCAN+rVV10's barrier from 0.31 to 0.38 eV, so it probably depends on the cell's size too. At the landing from below the guest has pulled one of the sheet's atoms from its place, so the opening has changed.", "r²SCAN+rVV10": 5.57, "HSE06+rVV10": 5.6, "rev-vdW-DF2": 5.38, "RPBE": 4.72}], "agreement": {"margin": 0.1, "all methods": {"on_each_member's_sign": {"agree": 2, "disagree": 0}, "on_each_pair's_order": {"agree": 1, "disagree": 0}}, "HSE06+rVV10 against r²SCAN+rVV10": {"on_each_member's_sign": {"agree": 2, "disagree": 0}, "on_each_pair's_order": {"agree": 1, "disagree": 0}, "mean_difference": -0.045, "mean_absolute_difference_as_percent_of_the_mean_size": 1.5, "mean_absolute_difference_in_changes_between_members_as_percent_of_their_mean_size": 16.3}, "rev-vdW-DF2 against r²SCAN+rVV10": {"on_each_member's_sign": {"agree": 2, "disagree": 0}, "on_each_pair's_order": {"agree": 1, "disagree": 0}, "mean_difference": -0.045, "mean_absolute_difference_as_percent_of_the_mean_size": 2.8, "mean_absolute_difference_in_changes_between_members_as_percent_of_their_mean_size": 31.5}, "RPBE against r²SCAN+rVV10": {"on_each_member's_sign": {"agree": 2, "disagree": 0}, "on_each_pair's_order": {"agree": 1, "disagree": 0}, "mean_difference": -0.63, "mean_absolute_difference_as_percent_of_the_mean_size": 12.3, "mean_absolute_difference_in_changes_between_members_as_percent_of_their_mean_size": 47.8}}}]}